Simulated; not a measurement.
{"what": "The passage of one Bi atom through monolayer 1T-PtSe₂ with two Se vacancies, one in each face and as close as they can be.", "series": ["Metals through monolayer 1T-PtSe₂ with two Se vacancies, one in each face and as close as they can be (the metal changes)", "Bi through openings in monolayer 1T-PtSe₂ (the opening changes)", "Bi through sheets with two chalcogen vacancies, one in each face and as close as they can be (the sheet changes)"], "method": "Plane-wave PAW DFT in our DFT code, with a smooth cutoff about 570 eV, Gaussian smearing of 0.01 eV, a dipole correction and a search for lower electronic states at each minimum and top. Structures, and every value that names no other method, are from r²SCAN+rVV10 on Γ alone, at its own lattice constant. The values of HSE06+rVV10, rev-vdW-DF2, RPBE are single points at those structures, and not their own minima or saddles. HSE06's rVV10 has our DFT code's own fitted damping. RPBE has no dispersion. Each value under energies includes the change that r²SCAN+rVV10 gave on a Γ-centred 3×3 k-mesh. The periodic cell is neutral, with one guest, and the sheet free-standing, with no substrate, metal film or field. Energies are static, with no zero-point or thermal terms, and with collinear spin and no spin–orbit coupling.", "search": "The learned potential PET-MAD-S 1.6 proposed the structures: it dropped the atom on up to ten spots of each face (or of one, where they're alike) and put it at 16 random places in the sheet, all within 3.4 Å of the defect's middle, and relaxed 15 ways through, of which 2 had their minima relaxed in DFT. The minima and tops given here were then relaxed in r²SCAN+rVV10, with every atom free and the cell fixed, the tops by a climbing elastic band. The atom was also dropped into the widest channel in r²SCAN+rVV10 itself. The path is the lowest over all those hops, which may be joined through copies by symmetry. Hops that looked far lower than the highest weren't climbed. No path was tried on which the atom stays behind in place of one of the sheet's, so a lower route may exist.", "lab_check": "The barriers are unchecked, as we found no measured one for a metal's passage through a known opening. Against related measurements, mostly on supported sheets or bulk crystals, r²SCAN+rVV10 missed two of our marks. Taking a top under the free atom's energy plus 0.3 eV as passable, it gave 4 of 5 reported outcomes (3 of them inferred with DFT's help), but not the only one that was blocked, Au at bilayer silica. For K on graphene it gave a binding 46% (0.46 eV) stronger, and a height just over 7% lower, than those on graphite, against marks of 25% and 7%. It met our marks on 6 bond lengths in graphene's holes (1.2% off on average; 4 are EXAFS fits of N-doped carbon powders) and on adatoms' sites and magnetism (5 of 6 right, but not Co's site).", "known_errors": "The search can miss a lower path or minimum. A second one, with other random starts and twice the effort, moved 5 of 58 random cases' barriers by over 0.1 eV: one down by 0.4 eV (53%), and four up by 8 to 14%. Another learned potential led DFT to a barrier over 0.1 eV lower in 2 of 27 (by 4 to 5%), and to such a deeper minimum in 1 of 28 (by 7% of its binding). Cells about twice as large moved 10 barriers by 0.05 eV on average (1.5% of their mean, but 45% of the smallest), and their binding energies by up to 7%, though the cases that depend most on the k-mesh weren't among them. In 4 cases VASP, on the same structures, differed by up to 0.02 eV in the barrier (at most 8%) and up to 0.13 eV in the binding energy (29% of that one).", "definitions": "A minimum counts if the guest has pulled none of the sheet's atoms from its place and lies within 4.2 Å of the defect's axis, or else only where no other was found. A landing is the lowest such one that an atom dropped from that side relaxed into, which can lie within the sheet, or at which the proposed paths stopped at over 1.8 Å from the middle on that side, if the way from there has the same top. A barrier is the path's top over that landing, so it leaves out the energy to get away again afterwards. The binding energy is the free atom's and the empty sheet's, less that of the deepest minimum that counts, which needn't lie on the path. A height is over the sheet's middle plane, as that lies about the atom. The solid metal is rhombohedral Bi.", "doubts": ["Some of these results are doubtful; see the notes after them."], "empty_sheet": {"cell": "Pt16Se30", "unstrained_lattice_constant_A": 3.684, "faces_are_alike": true, "widest_straight_channel_radius_to_the_nuclei_A": 2.01, "cell_moment_muB": {"r²SCAN+rVV10": 0.0, "HSE06+rVV10": 0.0, "rev-vdW-DF2": 0.0, "RPBE": 0.0}, "highest_filled_and_lowest_empty_level_from_the_upper_vacuum_eV": {"r²SCAN+rVV10": [-5.62, -4.86], "HSE06+rVV10": [-5.77, -4.76]}, "about": "This is the lowest form that was found from starts near the plain cut. One whose atoms have hopped to other sites could be lower.", "largest_move_as_the_opening_relaxed_A": 0.13}, "free_atom_moment_muB": {"r²SCAN+rVV10": 3.0, "HSE06+rVV10": 3.0, "rev-vdW-DF2": 3.0, "RPBE": 3.0}, "outcome": "In r²SCAN+rVV10 the opening holds the atom 3.1 eV more tightly than the perfect sheet does, so getting away costs more than passing.", "energies": {"barrier_from_above_eV": {"r²SCAN+rVV10": 1.83, "HSE06+rVV10": 1.77, "rev-vdW-DF2": 1.74, "RPBE": 1.75}, "binding_energy_eV": {"r²SCAN+rVV10": 3.91, "HSE06+rVV10": 4.24, "rev-vdW-DF2": 3.85, "RPBE": 2.82}, "top_over_the_free_atom_eV": {"r²SCAN+rVV10": -2.08, "HSE06+rVV10": -2.47, "rev-vdW-DF2": -2.11, "RPBE": -1.07}, "deepest_minimum_over_the_solid_metal_eV": {"r²SCAN+rVV10": -1.36}, "top_over_the_solid_metal_eV": {"r²SCAN+rVV10": 0.46}, "deepest_minimum_over_an_adatom_on_the_perfect_sheet_eV": {"r²SCAN+rVV10": -3.13, "HSE06+rVV10": -3.21, "rev-vdW-DF2": -2.76, "RPBE": -2.61}, "top_over_an_adatom_on_the_perfect_sheet_eV": {"r²SCAN+rVV10": -1.31, "HSE06+rVV10": -1.45, "rev-vdW-DF2": -1.02, "RPBE": -0.86}}, "agreement": {"barrier_from_above": "The 4 functionals span 0.09 eV (5% of r²SCAN+rVV10's value), and agree on the sign.", "binding_energy": "The 4 functionals span 1.42 eV (36% of r²SCAN+rVV10's value), and agree on the sign.", "top_over_the_free_atom": "The 4 functionals span 1.40 eV (67% of r²SCAN+rVV10's value), and agree on the sign."}, "rates": {"about": "log₁₀ of the passages a second of an atom at the upper landing, by Arrhenius's law with an assumed, and not calculated, attempt frequency of 10¹³ per second. It leaves out getting away on the far side, and the atom's leaving by easier ways.", "at_100_C": {"r²SCAN+rVV10": -11.7, "HSE06+rVV10": -10.9, "rev-vdW-DF2": -10.5, "RPBE": -10.6, "spread_in_decades": 1.2}, "at_400_C": {"r²SCAN+rVV10": -0.7, "HSE06+rVV10": -0.3, "rev-vdW-DF2": 0.0, "RPBE": -0.1, "spread_in_decades": 0.7}}, "landing_from_above": {"height_A": 1.73, "nearest_neighbours_A": {"Pt": [2.69, 2.69, 2.78]}, "guest_hirshfeld_moment_muB": 0.18, "guest_bader_charge_e": 0.69, "largest_move_of_a_sheet_atom_A": 0.22, "cell_moment_muB": {"r²SCAN+rVV10": 1.0, "HSE06+rVV10": 1.0, "rev-vdW-DF2": 1.0, "RPBE": 1.0}, "highest_filled_and_lowest_empty_level_from_the_upper_vacuum_eV": {"r²SCAN+rVV10": [-5.45, -5.14], "HSE06+rVV10": [-5.71, -5.1]}}, "top_of_the_path": {"height_A": -1.13, "nearest_neighbours_A": {"Pt": [2.64, 2.69]}, "guest_hirshfeld_moment_muB": 0.08, "guest_bader_charge_e": 0.88, "sheet_bonds_opened": ["Pt–Se from 2.47 to 3.74 Å"], "largest_move_of_a_sheet_atom_A": 1.22, "cell_moment_muB": {"r²SCAN+rVV10": 1.0, "HSE06+rVV10": 1.0, "rev-vdW-DF2": 1.0, "RPBE": 1.0}, "highest_filled_and_lowest_empty_level_from_the_upper_vacuum_eV": {"r²SCAN+rVV10": [-5.27, -4.98], "HSE06+rVV10": [-5.51, -4.87]}, "energy_of_bending_the_sheet_alone_eV": 2.42}, "path": {"about": "From above to below, in r²SCAN+rVV10, without the finer mesh. Energies count from the landing from above, and the images' include the smearing's entropy.", "steps": [{"minimum_eV": 0.0, "height_A": 1.73, "nearest_neighbours_A": {"Pt": [2.69, 2.69, 2.78]}}, {"hop": "climbed", "top_eV": 1.73, "images_height_A": [1.73, 1.68, 1.45, 0.9, 0.2, -0.75, -1.13, -1.48, -1.73], "images_eV": [0.0, 1.04, 1.41, 1.61, 1.67, 1.54, 1.73, 0.6, 0.0], "images_cell_moment_muB": [1.0, 1.0, 1.0, 1.0, 1.0, 1.0, 1.0, 1.0, 1.0], "its_dips_relaxed": [{"minimum_eV": 1.54, "height_A": -0.68, "nearest_neighbours_A": {"Pt": [2.61, 2.72], "Se": [2.75]}}]}, {"minimum_eV": 0.0, "height_A": -1.73, "nearest_neighbours_A": {"Pt": [2.69, 2.69, 2.78]}}], "crosses_this_far_from_the_axis_A": 0.8}, "structures": {"about": "Cartesian positions in Å, from r²SCAN+rVV10, of the guest and of 24 of the sheet's atoms about its way.", "cell": [[14.737, 0.0, 0.0], [-7.368, 12.763, 0.0], [0.0, 0.0, 17.0]], "empty": ["Pt -0.85 1.48 0.00", "Pt -2.74 4.75 0.00", "Se -0.89 3.64 1.27", "Se -2.71 2.59 -1.27", "Pt 0.85 -1.48 0.00", "Se 2.71 -2.59 1.27", "Se 0.89 -3.64 -1.27", "Pt 2.72 1.57 -0.09", "Se 4.52 0.53 1.29", "Se 2.66 -0.51 -1.37", "Pt 0.90 4.73 -0.05", "Se 2.72 3.66 1.29", "Se 0.89 2.56 -1.37", "Pt 4.55 -1.58 -0.05", "Se 4.64 2.68 -1.32", "Se -4.64 -2.68 1.32", "Pt -4.55 1.58 0.05", "Se -2.66 0.51 1.37", "Se -4.52 -0.53 -1.29", "Se -4.58 3.72 1.37", "Pt -0.90 -4.73 0.05", "Pt -2.72 -1.57 0.09", "Se -0.89 -2.56 1.37", "Se -2.72 -3.66 -1.29"], "landing_from_above": ["Bi 0.90 0.52 1.80", "Pt -0.95 1.60 0.16", "Pt -2.76 4.76 -0.04", "Se -0.93 3.80 1.34", "Se -2.79 2.62 -1.37", "Pt 0.92 -1.62 0.16", "Se 2.83 -2.70 1.34", "Se 0.87 -3.72 -1.37", "Pt 2.76 1.59 0.02", "Se 4.61 0.52 1.33", "Se 2.66 -0.54 -1.24", "Pt 0.91 4.78 -0.02", "Se 2.75 3.73 1.33", "Se 0.87 2.57 -1.24", "Pt 4.59 -1.60 -0.02", "Se 4.68 2.70 -1.38", "Se -4.64 -2.68 1.32", "Pt -4.60 1.59 0.01", "Se -2.78 0.53 1.39", "Se -4.52 -0.53 -1.31", "Se -4.60 3.73 1.30", "Pt -0.92 -4.78 0.01", "Pt -2.73 -1.57 0.09", "Se -0.93 -2.67 1.39", "Se -2.72 -3.65 -1.31"], "top_of_the_path": ["Bi -0.54 0.34 -1.01", "Pt -1.46 1.91 0.97", "Pt -2.76 4.86 0.15", "Se -0.77 4.11 1.57", "Se -2.75 2.67 -1.00", "Pt 1.04 -1.59 -0.14", "Se 2.86 -2.66 1.39", "Se 0.96 -3.79 -1.43", "Pt 2.82 1.57 -0.19", "Se 4.54 0.54 1.27", "Se 2.86 -0.58 -1.42", "Pt 0.94 4.77 -0.11", "Se 2.75 3.65 1.20", "Se 1.13 2.69 -1.62", "Pt 4.63 -1.60 -0.01", "Se 4.70 2.67 -1.41", "Se -4.71 -2.78 1.34", "Pt -4.66 1.55 0.13", "Se -3.00 0.19 1.46", "Se -4.64 -0.50 -1.34", "Se -4.64 3.74 1.47", "Pt -0.89 -4.77 -0.09", "Pt -2.81 -1.68 -0.10", "Se -0.85 -2.58 1.14", "Se -2.72 -3.73 -1.47"]}, "notes_on_the_results": {"doubts": ["The finer k-mesh moved r²SCAN+rVV10's binding energy from 3.56 to 3.91 eV, so it probably depends on the cell's size too."]}, "run_times": ["relaxation with r²SCAN+rVV10 in our DFT code (3 atoms): 9 s on 8 vCPUs (AMD EPYC).", "starting structures, relaxed by the learned potential PET-MAD-S 1.6 (46 atoms): 24 s on 4 vCPUs (AMD EPYC).", "r²SCAN+rVV10 relaxations in our DFT code, with searches for lower electronic states, 22 runs (46 to 47 atoms): 107 to 677 s each on 16 vCPUs (AMD EPYC, AMD EPYC 9755, Intel Xeon).", "a search for resting places and paths, by the learned potential PET-MAD-S 1.6 (47 atoms): 520 s on 8 vCPUs (AMD EPYC).", "r²SCAN+rVV10 climbing elastic band in our DFT code, with a search for lower electronic states at its top, 3 runs (47 atoms): 1,991 to 5,586 s each on 16 vCPUs (Intel Xeon).", "single points in our DFT code, with searches for lower electronic states, by r²SCAN+rVV10, rev-vdW-DF2, RPBE, 4 runs (1 to 47 atoms): 103 to 3,191 s each on 16 vCPUs (AMD EPYC, Intel Xeon).", "HSE06+rVV10 single point in our DFT code, started from r²SCAN+rVV10's, with searches for lower electronic states, 2 runs (47 atoms): 29 to 37 s each on one H100.", "single points in our DFT code, with searches for lower electronic states, by r²SCAN+rVV10 (46 atoms): 678 s on 16 vCPUs (Intel Xeon).", "HSE06+rVV10 single point in our DFT code, started from r²SCAN+rVV10's, with searches for lower electronic states, 2 runs (1 to 46 atoms): 13 to 36 s each on one H200.", "r²SCAN+rVV10 relaxation of the solid metal in our DFT code (2 atoms): 45 s on 8 vCPUs (Intel Xeon)."]}